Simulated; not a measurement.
{"formula": "FeRh", "space_group": "Pm-3m", "property": "surface energy and work function", "of": {"face": "(1 1 0)", "termination": "FeRh, with FeRh at 2.12 Å beneath it as cut"}, "method": {"name": "r²SCAN on a slab", "program": "dft", "known_error": "In our r²SCAN tests on four faces of Fe and Ni, work functions were 0.25 to 1.0 eV too low, and Fe's mean surface energy matched measurement; other magnets' are untested."}, "notes": ["The slab was started in the crystal's magnetic order, and no other was tried at the face.", "The surface stress is rough: in our test on one face of a metal, it went from 0.8 to 1.9 N/m with the mesh and the thickness.", "The moments are sizes, for each element's outermost atoms, however deep those lie. Each is within a sphere whose radius is about 0.4 of its atom's shortest bond, so a change in that bond at the face changes the value by that alone.", "The cut breaks 31.6 Fe–Rh (2.59 Å), 15.8 Fe–Fe (2.99 Å) and 15.8 Rh–Rh (2.99 Å) bonds per nm², for the two new faces together.", "The slab is bare and stoichiometric. A learned potential (PET-OMat) chose its cut and starting positions, from which r²SCAN relaxed it. A reconstruction may have been missed, and no other thickness was tried.", "The remaining notes are on the crystal's structure and ground state.", "r²SCAN can give a metal moments that are too large, or that the real one lacks, and can choose the wrong order."], "caution": "The crystal's structure or ground state is in some doubt; see the notes after the results.", "values": {"surface_energy_J_per_m2": 2.1, "work_function_eV": 4.78, "tensile_surface_stress_averaged_over_directions_N_per_m": 2.8, "outer_atoms_move_out_from_slab_middle_A": {"Fe": 0.07, "Rh": -0.12}, "moment_within_spheres_of_topmost_atoms_μB": {"Fe": 3.47, "Rh": 0.99}, "their_moment_within_spheres_in_the_crystal_μB": {"Fe": 3.43, "Rh": 1.1}}, "structure": {"cell": {"a": 2.992}, "sites": [["Fe", "1a", 0, 0, 0], ["Rh", "1b", 0.5, 0.5, 0.5]], "relaxed_in": "r²SCAN", "starting_structure": "a measured one from the Crystallography Open Database", "slab": {"atoms": 14, "thickness_A": 14.8, "surface_cell": {"a": 2.99, "b": 4.23, "gamma": 90.0}}}, "ground_state": {"method": "r²SCAN", "program": "dft", "energy_above_hull_meV_per_atom": 0, "magnetic_order": "ferromagnetic"}, "notes_on_the_results": {"notes": ["The remaining notes are on the crystal's structure and ground state.", "The ground state leaves out spin–orbit coupling, which is strong on Rh, and can change or remove the moments, and with them the order and any gap."]}, "run_times": {"this_property": ["The learned potential PET-OMat, first guess at the structure, which DFT may not use (2 atoms): 7 s on 4 vCPUs (AMD EPYC).", "The learned potential PET-OMat, screening and relaxations of candidate slabs, 3 runs (at most 96 atoms): from 21 s (1 face) to 42 s (7 faces) on 16 vCPUs, summing to 84 s.", "r²SCAN relaxation in a fixed cell, 2 runs (14 atoms, spin-polarised, cell with vacuum): 48 s (81 k-points, 5 steps) and 83 s (117 k-points, 4 steps) on 4 vCPUs.", "r²SCAN relaxation in a fixed cell, 3 runs (spin-polarised, cell with vacuum): from 21 s (10 atoms, 169 k-points, 4 steps) to 72 s (20 atoms, 91 k-points, 5 steps) on 16 vCPUs (AMD EPYC), summing to 2.7 min.", "r²SCAN single point, 4 runs (spin-polarised, cell with vacuum): from 29 s (14 atoms, 247 k-points) to 86 s (28 atoms, 104 k-points) on 16 vCPUs (AMD EPYC), summing to 3.9 min.", "r²SCAN single point, 6 runs (spin-polarised): from 19 s (2 atoms, 7,942 k-points) to 1.9 min (4 atoms, 3,952 k-points) on 4 vCPUs (AMD EPYC), summing to 4.9 min.", "Together these used 2.6 vCPU-hours.", "These runs were for 5 cuts of its faces together."]}}